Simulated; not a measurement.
{"formula": "Ag5TeSe2", "space_group": "I4/mmm", "property": "Bader charges", "method": {"name": "r²SCAN+rVV10, with Bader's analysis of the density", "program": "our DFT code", "known_error": "In our tests on over 100 crystals, our DFT code's and VASP's mean charges of an element differed by 0.01 e in the median, and by about 0.3 e at most, in perchlorates, where our DFT code's match a calculation with all the electrons."}, "notes": ["Sites are numbered by element in the order of the structure's list, and are given only where an element's atoms differ by 0.05 e or more.", "A Bader charge is not an oxidation state: in a salt it's usually smaller, and in an alloy it also counts how the atoms share the space.", "Our own script averages the atoms' charges, and gives any maximum of the density on a bond between two like atoms of a non-metal or metalloid to those atoms.", "Electrons between the atoms, as in an electride, count as an atom's unless the density has a maximum there.", "The values leave out spin–orbit coupling."], "caution": "The crystal's structure or ground state is in some doubt; see the notes after the results.", "values": {"mean_charges_e": {"Ag": 0.29, "Te": -0.36, "Se": -0.53}, "charges_of_unlike_sites_e": {"Ag1": 0.21, "Ag2": 0.3}, "mean_basin_volumes_Å3": {"Ag": 18.2, "Te": 28.6, "Se": 22.6}}, "structure": {"cell": {"a": 5.098, "c": 12.696}, "sites": [["Ag", "2a", 0, 0, 0], ["Ag", "8g", 0, 0.5, 0.1307], ["Te", "2b", 0, 0, 0.5], ["Se", "4e", 0, 0, 0.2036]], "relaxed_in": "r²SCAN+rVV10", "starting_structure": "a calculated one from the Alexandria database"}, "ground_state": {"method": "r²SCAN+rVV10", "program": "our DFT code", "energy_above_hull_meV_per_atom": 80, "magnetic_order": "none"}, "notes_on_the_results": {"notes": ["The remaining notes are on the crystal's structure and ground state.", "The crystal's relaxation began in space group Fmmm with 8 atoms in the primitive cell, and ended within 0.03 Å of the higher symmetry of space group I4/mmm.", "The crystal's strongest bonds, judged by their lengths, formed layers before its relaxation, and now form a three-dimensional network."]}, "run_times": {"this_property": ["Our DFT code, r²SCAN+rVV10 single point with Bader charges (8 atoms, 512 k-points): 46 s on 4 vCPUs (Intel Xeon)."]}}